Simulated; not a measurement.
{"formula": "DyMoO4F", "space_group": "P2_1/c", "property": "dielectric response", "method": {"name": "r²SCAN perturbation theory, at 0 K", "program": "our DFT code", "known_error": "In our tests against measurements, in r²SCAN, electronic permittivities under 5, in transition metals' compounds, were typically 10% off (4 crystals), and static ones under 20 were 4% off (85, mostly measured at room temperature); in oxides with 4f in the core, three electronic ones were within 7% and four static ones under 30 were 1 to 22% off."}, "notes": ["The indices and the reflectance, at normal incidence, hold well below the gap and above the vibrations, and the polarisability is by Clausius and Mossotti's relation. A single permittivity is a mean over directions, and the single index and the reflectance follow from the mean electronic permittivity. The principal indices are listed lowest first, and the birefringence is their spread.", "Tensors have x along a and y in the plane of a and b, and a Born tensor is that of the atom at its site's listed position, with a row for each direction of the field. An element's sites are numbered in the structure's order.", "The listed frequencies are harmonic, at Γ and transverse, with each degenerate set given once. Stability away from Γ wasn't calculated.", "The remaining notes are on the crystal's structure and ground state.", "Dy is calculated as trivalent, with its 4f electrons held in the core, so their moment and levels are left out. Its PAW file is pslibrary's, regenerated with an added f projector that was set by agreement with VASP.", "The gap in r²SCAN is usually too narrow, but the 4f levels that are left out, above all Pr's and Tb's, can really lie inside a wide gap, and make the real one narrower still."], "values": {"static_permittivity": 9.86, "electronic_permittivity": 3.5, "ionic_permittivity": 6.36, "refractive_index": 1.87, "principal_refractive_indices": [1.851, 1.862, 1.899], "birefringence": 0.048, "reflectance_below_the_gap": 0.092, "electronic_polarisability_Å3_per_formula_unit": 10.6, "static_permittivity_tensor": [[10.4, 0, 1.2], [0, 8.77, 0], [1.2, 0, 10.4]], "electronic_permittivity_tensor": [[3.43, 0, -0.01], [0, 3.61, 0], [-0.01, 0, 3.46]], "born_charges_e": [{"site": "Dy", "mean": 4.45, "tensor": [[4.44, 0.01, -0.14], [0.52, 4.48, 0.03], [0.01, -0.05, 4.42]]}, {"site": "Mo", "mean": 4.35, "tensor": [[4.11, -0.04, 0.08], [-0.18, 4.63, 0.01], [-0.06, -0.15, 4.31]]}, {"site": "O1", "mean": -2.04, "tensor": [[-2.63, -1.13, 0.61], [-1.19, -1.86, 0.09], [0.65, 0.36, -1.62]]}, {"site": "O2", "mean": -1.59, "tensor": [[-1.83, -0.24, -1.33], [-0.13, -0.83, -0.05], [-1.28, -0.24, -2.11]]}, {"site": "O3", "mean": -1.83, "tensor": [[-0.9, -0.89, -0.07], [-0.86, -3.62, -0.59], [-0.13, -0.77, -0.98]]}, {"site": "O4", "mean": -1.99, "tensor": [[-1.83, 0.98, 0.68], [0.92, -1.72, -0.78], [0.59, -0.88, -2.42]]}, {"site": "F", "mean": -1.34, "tensor": [[-1.36, 0.19, 0.17], [0.25, -1.08, -0.06], [0.23, -0.02, -1.59]]}], "infrared_active_frequencies_cm-1": [48, 57, 105, 109, 116, 137, 144, 152, 159, 162, 169, 197, 207, 209, 231, 244, 244, 283, 289, 289, 313, 321, 340, 351, 366, 376, 383, 423, 424, 470, 474, 732, 733, 767, 818, 865, 918, 952, 959], "permittivity_that_each_adds": [0.01, 0.0, 0.06, 0.03, 0.54, 0.07, 0.9, 0.01, 1.28, 0.41, 0.4, 0.37, 0.06, 0.02, 0.23, 0.09, 0.03, 0.03, 0.02, 0.16, 0.06, 0.21, 0.0, 0.08, 0.07, 0.0, 0.02, 0.1, 0.01, 0.04, 0.05, 0.4, 0.0, 0.25, 0.04, 0.17, 0.1, 0.02, 0.02], "other_optical_frequencies_cm-1": [83, 93, 98, 103, 111, 122, 125, 127, 145, 148, 161, 164, 167, 177, 196, 209, 220, 234, 242, 243, 295, 295, 319, 319, 328, 349, 362, 376, 388, 396, 423, 424, 432, 437, 771, 772, 813, 821, 868, 944, 958, 994], "highest_polar_longitudinal_frequency_cm-1": 995}, "structure": {"cell": {"a": 5.197, "b": 12.27, "c": 6.642, "beta": 113.11}, "sites": [["Dy", "4e", 0.1386, 0.0513, 0.3003], ["Mo", "4e", 0.4221, 0.1434, 0.8707], ["O", "4e", 0.1922, 0.0655, 0.9618], ["O", "4e", 0.2627, 0.6535, 0.4064], ["O", "4e", 0.308, 0.2234, 0.2939], ["O", "4e", 0.4959, 0.0692, 0.6638], ["F", "4e", 0.0443, 0.5986, 0.9622]], "relaxed_in": "r²SCAN", "starting_structure": "a calculated one from the Materials Project"}, "ground_state": {"method": "r²SCAN", "program": "our DFT code", "energy_above_hull_meV_per_atom": 0, "magnetic_order_without_4f_moments": "none"}, "notes_on_the_results": {"notes": ["Of the 6.36 that the ions add to the mean permittivity, 1.28 comes from the vibration at 159 cm⁻¹ (kinetic energy 39% Dy, 32% Mo and 25% O), 0.90 from that at 144 cm⁻¹ (37% Dy, 36% O and 24% Mo) and 0.54 from that at 116 cm⁻¹ (51% F, 23% Dy, 15% Mo and 12% O). The polar vibrations' mean frequency, weighted by what each adds and taken over inverse squares, is 178 cm⁻¹.", "The lowest optical vibration's kinetic energy is 53% Dy, 26% Mo and 14% O, and the highest one's 86% O and 14% Mo.", "The structure's symmetry forbids piezoelectricity."]}, "run_times": {"this_property": ["Our DFT code, r²SCAN DFPT Γ-point phonons, permittivity and Born charges with their ground state (28 atoms, 24 k-points): 14 min on 16 vCPUs (AMD EPYC)."]}}